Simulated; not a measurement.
{"material": "Ni(001) on VN(110) (rock salt structure)", "family": "metal films on conducting carbides and nitrides", "design": {"metal": "Ni(001)", "substrate": "VN(110)"}, "interface": "Ni(001) on VN(110) (rock salt structure)", "metal_structure": "fcc", "model": "A clean film on a clean face, at 0 K. It is strained to a common cell with at least six of its atoms to a layer, and never to a smaller one or a multiple of that, even where the two lattices match, so it usually meets the face at many different sites. The work of adhesion is the work to part them, or twice the metal's surface energy if that is less. The contact angle follows from it by the Young–Dupré equation.", "method": "r²SCAN+rVV10 with PAW at 450 eV, in the DFT code. The learned potential PET-MAD searched for the face's reconstruction and the film's placing, and DFT relaxed the lowest that it found, with the ceramic's lower half held and the film's outer layers rigid. There is no dipole correction. Each material's crystal and surface energy, and an insulator's band edges, were calculated once beforehand, and aren't among this design's timed runs.", "check_against_measurements": {"summary": "The work of adhesion was compared with published wetting, mostly read at second hand (Samsonov 1980, Xiao 1996, Nicholas 1998, Frage 2002, and others). Nearly all is of liquid drops, whose works were divided by 0.78, the median ratio of the liquids' measured tensions to the calculated surface energies. Only six pairs on these crystals were scored, too few for a verdict. Changes between Ag, Cu, Co and Ni on TiN were 0.89 J/m² off, against 1.68 for predicting none. The one change of substrate was 2.7 J/m² off, against a single doubtful angle for Co on ZrN, so the least change is supported only for a change of metal. On TiN and TiC, Ag, Cu, Co and Sn came out 0.5 to 1.2 J/m² too high. Pairs that reacted in the laboratory or were disputed were left out, though some are allowed here, such as Co on TiC. The angle was not scored, and the height is unchecked. Those six are all on the rock salt structure. Two that were found later, Cu on Mo₂C and Ag on Ti₂SnC, were missed by 0.1 and 0.2 J/m². The second was calculated to wet fully, so its value is just twice silver's surface energy. The other structures are unchecked, as are films of Sb, Bi and compounds.", "properties": {"work of adhesion": {"bar": "missed, with an error in a change of 1.30 J/m² where at most 0.45 was allowed, on 4 independent changes where 8 were needed", "least_change_taken_as_resolved": "1.5 J/m²"}}}, "warnings": ["The pair was screened for reactions by a potential with no spin, which can miss this metal's."], "caution": "Some of these results are doubtful; see the notes after them.", "work_of_adhesion_J_per_m2": 3.94, "work_to_part_J_per_m2": 3.94, "work_to_part_before_sides_relax_J_per_m2": 4.33, "work_to_part_by_PET_MAD_J_per_m2": 3.67, "given_back_as_sides_relax_J_per_m2": {"film": 0.13, "ceramic": 0.26}, "contact_angle_degrees": 69, "metal_surface_energy_J_per_m2": 2.91, "ceramic_surface_energy_mean_of_both_faces_J_per_m2": 2.5, "first_layer_above_highest_ceramic_atom_angstrom": 1.69, "first_layer_to_nearest_ceramic_atom": {"Ni–V": {"least_angstrom": 2.37, "mean_angstrom": 2.49, "film_atoms": 6, "film_atoms_near_the_least": 6, "near_means_within_angstrom": 0.35}, "Ni–N": {"least_angstrom": 1.86, "mean_angstrom": 2.29, "film_atoms": 6, "film_atoms_near_the_least": 4, "near_means_within_angstrom": 0.35}}, "in_the_top_angstrom_of_a_cell_of_the_bare_face": "1 N and 1 V", "area_angstrom2": 35.5, "film_principal_strains": [0.0225, -0.036], "angle_as_laid_between_film_shortest_in_plane_bond_and_face_shortest_repeat_degrees": 35.3, "k_mesh": [5, 4, 1], "structure_relaxed_by_PET_MAD": {"cell_angstrom": [[2.894, 4.093, 0.0], [-5.788, 4.093, 0.0], [0.0, 0.0, 25.329]], "elements": ["V", "V", "V", "N", "N", "N", "V", "V", "V", "N", "N", "N", "V", "V", "V", "N", "N", "N", "V", "V", "V", "N", "N", "N", "V", "V", "V", "N", "N", "N", "V", "V", "V", "N", "N", "N", "Ni", "Ni", "Ni", "Ni", "Ni", "Ni", "Ni", "Ni", "Ni", "Ni", "Ni", "Ni", "Ni", "Ni", "Ni", "Ni", "Ni", "Ni", "Ni", "Ni", "Ni", "Ni", "Ni", "Ni"], "positions_angstrom": [[-1.443, 6.14, 5.753], [-4.337, 6.14, 5.753], [-1.443, 2.047, 5.753], [-1.442, 4.094, 5.5], [-4.336, 4.094, 5.5], [1.452, 4.094, 5.5], [-2.886, 4.089, 6.801], [-5.78, 4.089, 6.801], [0.008, 4.089, 6.801], [-2.891, 6.136, 6.971], [0.003, 2.043, 6.971], [0.003, 6.136, 6.971], [-1.447, 6.139, 8.432], [1.447, 2.046, 8.432], [-1.447, 2.046, 8.432], [-1.447, 4.093, 8.432], [-4.341, 4.093, 8.432], [1.447, 4.093, 8.432], [-2.93, 4.245, 9.862], [-0.022, 0.181, 9.815], [0.06, 4.247, 9.844], [-2.89, 6.249, 9.88], [0.022, 2.155, 9.878], [-2.922, 2.148, 9.869], [-1.586, 6.162, 11.478], [1.596, 2.085, 11.472], [-1.471, 2.078, 11.342], [-1.444, 4.153, 11.303], [-4.361, 4.15, 11.324], [1.462, 4.141, 11.33], [-2.889, 4.048, 12.623], [2.885, 4.34, 12.639], [-0.005, 4.19, 12.678], [-2.894, 6.212, 12.93], [-0.003, 2.166, 12.686], [-0.005, 6.194, 12.696], [-4.166, 8.512, 14.695], [-2.186, 7.219, 14.536], [-5.934, 10.064, 14.538], [-2.76, 10.572, 14.533], [-0.723, 9.318, 14.542], [-4.527, 12.116, 14.687], [-4.347, 10.315, 16.366], [-2.413, 8.932, 16.326], [-0.494, 7.605, 16.327], [-5.797, 8.269, 16.384], [-3.891, 6.868, 16.358], [-1.913, 5.576, 16.356], [-4.107, 8.609, 18.096], [-2.178, 7.244, 18.096], [-6.036, 9.973, 18.096], [-2.66, 10.655, 18.096], [-0.731, 9.291, 18.096], [-4.59, 12.019, 18.096], [-4.348, 10.314, 19.829], [-2.419, 8.95, 19.829], [-0.49, 7.586, 19.829], [-5.795, 8.268, 19.829], [-3.866, 6.904, 19.829], [-1.937, 5.539, 19.829]]}, "structure_relaxed_by_DFT": {"cell_angstrom": [[2.894, 4.093, 0.0], [-5.788, 4.093, 0.0], [0.0, 0.0, 25.329]], "elements": ["V", "V", "V", "N", "N", "N", "V", "V", "V", "N", "N", "N", "V", "V", "V", "N", "N", "N", "V", "V", "V", "N", "N", "N", "V", "V", "V", "N", "N", "N", "V", "V", "V", "N", "N", "N", "Ni", "Ni", "Ni", "Ni", "Ni", "Ni", "Ni", "Ni", "Ni", "Ni", "Ni", "Ni", "Ni", "Ni", "Ni", "Ni", "Ni", "Ni", "Ni", "Ni", "Ni", "Ni", "Ni", "Ni"], "positions_angstrom": [[-1.443, 6.14, 5.753], [-4.337, 6.14, 5.753], [-1.443, 2.047, 5.753], [-1.442, 4.094, 5.5], [-4.336, 4.094, 5.5], [1.452, 4.094, 5.5], [-2.886, 4.089, 6.801], [-5.78, 4.089, 6.801], [0.008, 4.089, 6.801], [-2.891, 6.136, 6.971], [0.003, 2.043, 6.971], [0.003, 6.136, 6.971], [-1.447, 6.139, 8.432], [1.447, 2.046, 8.432], [-1.447, 2.046, 8.432], [-1.447, 4.093, 8.432], [-4.341, 4.093, 8.432], [1.447, 4.093, 8.432], [-2.9, 4.099, 9.861], [0.003, -0.001, 9.856], [-0.002, 4.09, 9.864], [-2.896, 6.14, 9.926], [0.016, 2.043, 9.885], [-2.914, 2.049, 9.885], [-1.562, 6.114, 11.507], [1.555, 2.064, 11.515], [-1.45, 2.043, 11.352], [-1.462, 4.096, 11.351], [-4.344, 4.092, 11.34], [1.456, 4.084, 11.352], [-2.908, 3.907, 12.666], [2.902, 4.282, 12.661], [-0.004, 4.098, 12.671], [-2.895, 6.144, 12.966], [-0.007, 2.095, 12.784], [-0.001, 6.092, 12.78], [-4.145, 8.455, 14.786], [-2.17, 7.154, 14.568], [-5.935, 9.963, 14.621], [-2.743, 10.529, 14.62], [-0.72, 9.244, 14.566], [-4.532, 12.038, 14.786], [-4.338, 10.249, 16.44], [-2.4, 8.868, 16.389], [-0.489, 7.535, 16.389], [-5.785, 8.203, 16.45], [-3.874, 6.799, 16.422], [-1.91, 5.512, 16.423], [-4.097, 8.544, 18.174], [-2.168, 7.18, 18.174], [-6.027, 9.908, 18.174], [-2.65, 10.59, 18.174], [-0.721, 9.226, 18.174], [-4.58, 11.955, 18.174], [-4.338, 10.25, 19.907], [-2.409, 8.885, 19.907], [-0.48, 7.521, 19.907], [-5.786, 8.203, 19.907], [-3.856, 6.839, 19.907], [-1.927, 5.475, 19.907]]}, "notes_on_the_results": {"warnings": ["Some of the ceramic's atoms have moments in the joined cell, so its bare slab was relaxed with spin too, from those moments. That lowered it by 0.42 J/m², with moments that ended at up to 1.05 μB. The work to part allows for this, though only roughly, since the two cells' moments needn't be arranged alike. The ceramic's surface energy doesn't."]}, "run_times": ["search of a film's placings with PET-MAD (60 atoms): 93 s on 16 vCPUs (AMD EPYC).", "r²SCAN+rVV10 relaxation of a slab, 5 runs (24 to 60 atoms): 50 to 605 s each on 16 vCPUs (AMD EPYC).", "r²SCAN+rVV10 relaxation of a slab (36 atoms): 1,637 s on 16 vCPUs (AMD EPYC)."]}